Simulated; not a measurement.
{"film": "amorphous In–Ga oxide (In:Ga = 1:2)", "defect": "one H in an oxygen vacancy", "method": "Plane-wave PAW DFT in VASP 6.6.1, with the potentials In_d, Ga_d_GW, Zn, O and H, at 450 eV, in a periodic amorphous cell of about 72 metal atoms, made self-consistent at the one k-point (¼, ¼, ¼). Each run begins with a rough one in PBEsol, which in a charged cell gives a BRMIX warning, as it starts from neutral atoms. Every run is a single point at a structure that r²SCAN relaxed in our DFT code, in a cell that a learned potential had quenched. A defect's structure is a minimum from a search about one site. It needn't be the lowest there, nor its charge the stable one. The cell has one defect for about 100 O, and a uniform background cancels any charge. Its O are matched to the perfect film's by the least movement, which also names any vacant site, and a distance from the defect is from the nearest of that site and its H. r²SCAN and LAK are meta-GGAs, and HSE06 is a screened hybrid. A hyperfine coupling, as ESR or ENDOR sees it, is between the cell's one unpaired electron and a nucleus, with the atoms at rest, scalar relativity and no spin–orbit coupling. It has an isotropic (Fermi contact) part and a dipolar one, and its principal values include both. The core's polarisation is included for O, and left out for the metals. The nuclear g-factors are 5.586 for ¹H, −0.758 for ¹⁷O, 1.231 for ¹¹⁵In, 1.344 for ⁶⁹Ga and 0.350 for ⁶⁷Zn, from PySCF's table. An atom's spin is that within its own sphere, so the atoms' spins add up to less than one, and H's small sphere holds only about 37% of a neutral H atom's. The spread is the share of the atoms over which the spin lies, by the participation ratio of their spins' sizes. The pattern's standard deviation is that in field of all the ESR lines together, resolved splittings included, from the couplings of all the cell's In, Ga and H, taken as those isotopes, over all directions, at a g of 2 and in a much greater field. It isn't one line's width, and where one nucleus gives most of it, ESR may see separate lines. In, Ga and Zn count as bonded to O within 2.65, 2.35 and 2.5 Å, and to H within 2.45, 2.2 and 2.25, and H to O within 1.3.", "film's_making": "The film is modelled by 8 cubic, periodic and stoichiometric cells of 180 atoms, with no surface and no hydrogen of their own. A learned potential cooled each from a melt, at 10 K/ps from 1,900 to 700 K, at no pressure. r²SCAN relaxed the cells to zero pressure, though a cube keeps a shear stress of about 1 GPa, and aged them: it put a vacancy (neutral, and +2) or a proton at each O, or a hydride beside each metal atom, relaxed, undid that and relaxed again, and kept any form that was over 0.04 eV lower with no O–O or metal–metal bond. A wider search can still find lower ones. A sputtered or ALD film isn't made so, and its structure may differ.", "known_errors": "Such a form is almost never the stable one, and many sites have none. Of about 2,100, 99% lay over the mean of the two neighbouring charges in HSE06, and a neutral H atom by 1.7 to 3.2 eV. In eight small radicals in r²SCAN, each element's largest principal values were on average within 3% of those of PySCF with all electrons. In another, whose spin lies in a p orbital of O, r²SCAN's isotropic part there was 50% too large, and HSE06's 4%. At a Zn with spin in its d shell, the core's term that is left out can exceed the isotropic coupling. In six defects' cells in r²SCAN, four k-points moved the largest isotropic coupling by at most 3%, though in three the gap closed, so a larger cell, which wasn't tried, might not hold the electron so. LAK's and HSE06's values are at r²SCAN's structure, and would differ at their own. No second code has repeated a film.", "lab_check": "Against the largest principal values at ten nuclei, of interstitial Zn in ZnSe, H in CaF₂, muonium in MgO and the radicals ZnH, GaO and InO, HSE06's median miss was 5%, with eight within 30%, which passes our bars of 15% and three quarters. r²SCAN's was 5%, and LAK's 6%. But the only Ga and In among them, in GaO and InO, were 46 and 68% too small in HSE06, 30 and 44% in r²SCAN, and 10 and 12% in LAK. We found no measured coupling of a vacancy, or in a film.", "series": "Hyperfine couplings: single H atoms in oxygen vacancies in amorphous In–Ga oxide (In:Ga = 1:2)", "cell": {"name": "cell 7, site 89", "atoms_with_no_defect": "In24 Ga48 O108", "side_Å": 13.11, "film's_density_g/cm³": 5.82}, "charge": "0", "hydrogen_is": "H on metal", "metals_about_the_vacant_site_in_the_perfect_film": "Ga3", "atoms_within_4_Å_of_the_defect_or_described_below,_by_their_numbers_in_this_cell,_xyz_in_Å": "the vacant site: -1.37 0.51 -1.04; H 179: 0.00 0.00 0.00; Ga 70: 0.06 0.05 -1.63; Ga 44: -2.41 -0.80 -1.89; In 23: -0.63 0.27 2.17; Ga 41: -3.15 1.57 -0.07; O 114: -3.62 -0.18 -0.44; O 119: 0.46 1.49 -2.65; O 162: -1.85 1.85 1.17; O 131: 1.45 2.18 -0.21; O 73: -0.91 -0.76 -3.32; O 108: -1.61 -1.43 1.55; O 125: -3.15 2.34 -1.79; O 100: 1.22 -1.39 -1.98; In 9: -0.87 -2.90 0.37; O 76: -2.08 -2.54 -1.39; O 143: -3.63 -0.28 -3.27; O 77: 0.87 -1.07 3.00; Ga 34: 2.10 -2.45 -0.72; O 153: 0.40 2.09 2.55; O 121: 2.82 -1.75 0.81; Ga 65: -4.37 1.53 -3.01; Ga 37: 1.50 3.17 1.37; In 18: 3.46 1.56 -0.09; O 173: -1.00 4.20 -1.86; O 120: 0.83 -3.71 -0.30; Ga 25: 1.50 2.94 -2.04; In 13: -2.09 -0.99 -5.12", "about_this_form": ["In r²SCAN this form's highest filled level lies over the conduction edge or within 0.3 eV of it, so in a larger cell the band may take its electrons."], "electrons": "one more than O²⁻, OH⁻, H⁻ and H₂ need", "spin's_spread": {"r²SCAN": 0.042, "LAK": 0.041, "HSE06": 0.038}, "atom_with_the_most_spin_in_its_sphere": {"r²SCAN": "Ga 44", "LAK": "Ga 44", "HSE06": "Ga 44"}, "nuclei,_which_are_any_H_and_the_atoms_with_the_most_spin_or_contact_density": [{"nucleus": "¹H of atom 179", "neighbours_(and_how_many_O_each_metal_has)": "Ga at 1.63 Å (3 O), In at 2.27 Å (5 O); nearest O at 2.63 and 2.65 Å", "spin_in_s,_p_and_d": {"r²SCAN": "0.044 0.000 0.000", "LAK": "0.042 0.000 0.000", "HSE06": "0.041 0.000 0.000"}, "isotropic_coupling_MHz": {"r²SCAN": 174, "LAK": 164, "HSE06": 161}, "principal_values_MHz": {"r²SCAN": [170, 173, 180], "LAK": [160, 163, 171], "HSE06": [157, 159, 168]}}, {"nucleus": "⁶⁹Ga of atom 44", "neighbours": "O at 1.85, 1.91, 1.99 and 2.07 Å; nearest metal Ga at 2.63 Å", "from_the_defect_Å": 1.87, "in_the_perfect_film": "O at 1.84, 1.85, 1.91, 2.03 and 2.11 Å; nearest metal Ga at 2.87 Å", "moved_from_there_Å": 0.22, "spin_in_s,_p_and_d": {"r²SCAN": "0.091 0.078 0.012", "LAK": "0.095 0.082 0.011", "HSE06": "0.096 0.082 0.014"}, "isotropic_coupling_MHz": {"r²SCAN": 1811, "LAK": 1858, "HSE06": 1879}, "principal_values_MHz": {"r²SCAN": [1757, 1759, 1917], "LAK": [1797, 1801, 1976], "HSE06": [1822, 1824, 1991]}}, {"nucleus": "¹⁷O of atom 73", "neighbours_(and_how_many_O_each_metal_has)": "Ga at 2.01 Å (5 O), Ga at 2.07 Å (4 O), Ga at 2.11 Å (3 O), In at 2.17 Å (6 O)", "from_the_defect_Å": 2.64, "in_the_perfect_film": "Ga at 1.90 Å (4 O), Ga at 2.03 Å (5 O), In at 2.18 Å (6 O)", "moved_from_there_Å": 0.19, "spin_in_s,_p_and_d": {"r²SCAN": "0.015 0.090 0.000", "LAK": "0.015 0.095 0.000", "HSE06": "0.016 0.092 0.000"}, "isotropic_coupling_MHz": {"r²SCAN": -140, "LAK": -141, "HSE06": -143}, "principal_values_MHz": {"r²SCAN": [-122, -122, -175], "LAK": [-123, -124, -176], "HSE06": [-124, -125, -181]}}, {"nucleus": "⁶⁹Ga of atom 70", "neighbours": "O at 1.81, 1.88 and 2.11 Å; H at 1.63 Å; nearest metal Ga at 2.63 Å", "from_the_defect_Å": 1.62, "in_the_perfect_film": "O at 1.82, 1.83, 1.86 and 1.86 Å; nearest metal Ga at 3.13 Å", "moved_from_there_Å": 0.74, "spin_in_s,_p_and_d": {"r²SCAN": "0.013 0.036 0.017", "LAK": "0.013 0.038 0.017", "HSE06": "0.015 0.041 0.017"}, "isotropic_coupling_MHz": {"r²SCAN": 237, "LAK": 235, "HSE06": 266}, "principal_values_MHz": {"r²SCAN": [202, 206, 303], "LAK": [196, 202, 308], "HSE06": [229, 233, 336]}}, {"nucleus": "¹⁷O of atom 114", "neighbours_(and_how_many_O_each_metal_has)": "Ga at 1.85 Å (4 O), Ga at 1.89 Å (4 O), Ga at 1.99 Å (4 O)", "from_the_defect_Å": 2.43, "in_the_perfect_film": "Ga at 1.84 Å (4 O), Ga at 1.89 Å (5 O), Ga at 2.11 Å (5 O)", "moved_from_there_Å": 0.26, "spin_in_s,_p_and_d": {"r²SCAN": "0.010 0.035 0.000", "LAK": "0.009 0.039 0.000", "HSE06": "0.010 0.034 0.000"}, "isotropic_coupling_MHz": {"r²SCAN": -90, "LAK": -90, "HSE06": -92}, "principal_values_MHz": {"r²SCAN": [-83, -84, -105], "LAK": [-83, -83, -104], "HSE06": [-84, -85, -106]}}, {"nucleus": "¹¹⁵In of atom 23", "neighbours": "O at 2.06, 2.13, 2.17, 2.22 and 2.24 Å; H at 2.27 Å; nearest metal Ga at 3.18 Å", "from_the_defect_Å": 2.27, "in_the_perfect_film": "O at 2.03, 2.10, 2.15, 2.18 and 2.23 Å; nearest metal Ga at 3.16 Å", "moved_from_there_Å": 0.16, "spin_in_s,_p_and_d": {"r²SCAN": "0.007 0.008 0.004", "LAK": "0.006 0.008 0.004", "HSE06": "0.007 0.008 0.004"}, "isotropic_coupling_MHz": {"r²SCAN": 211, "LAK": 167, "HSE06": 194}, "principal_values_MHz": {"r²SCAN": [200, 201, 232], "LAK": [156, 157, 188], "HSE06": [183, 184, 216]}}, {"nucleus": "¹¹⁵In of atom 13", "neighbours": "O at 2.13, 2.13, 2.13, 2.17, 2.34 and 2.51 Å; nearest metal Ga at 3.17 Å", "from_the_defect_Å": 4.41, "in_the_perfect_film": "O at 2.10, 2.11, 2.14, 2.18, 2.36 and 2.48 Å; nearest metal Ga at 3.03 Å", "moved_from_there_Å": 0.13, "spin_in_s,_p_and_d": {"r²SCAN": "0.008 0.002 0.000", "LAK": "0.007 0.001 0.000", "HSE06": "0.007 0.002 0.001"}, "isotropic_coupling_MHz": {"r²SCAN": 255, "LAK": 194, "HSE06": 209}, "principal_values_MHz": {"r²SCAN": [252, 252, 260], "LAK": [191, 191, 199], "HSE06": [206, 207, 215]}}], "ESR_pattern's_standard_deviation_mT": {"whole": {"r²SCAN": 82.0, "LAK": 80.2, "HSE06": 82.1}, "without_the_nucleus_that_adds_most": {"r²SCAN": 38.5, "LAK": 30.2, "HSE06": 33.2}}, "run_times": ["r²SCAN single point with spin, and hyperfine couplings, in VASP (180 atoms): 2,089 s on 16 vCPUs (AMD EPYC).", "LAK single point with spin, and hyperfine couplings, in VASP (180 atoms): 1,816 s on 16 vCPUs (AMD EPYC).", "HSE06 single point with spin, and hyperfine couplings, in VASP (180 atoms): 4,955 s on 32 vCPUs (AMD EPYC)."]}